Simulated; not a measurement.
{"formula": "Lu2Cu2In", "space_group": "P4/mbm", "property": "plasma frequency and Fermi velocity", "method": {"name": "r²SCAN", "program": "The DFT code and BoltzTraP2 26.3.1", "known_error": "In our tests on 28 metals, its plasma frequencies missed the measured ones by 13% in the median and were mostly too high, most of all in the magnets Fe and FeSn, at 1.7 and 2.6 times the measured."}, "notes": ["BoltzTraP2 interpolated the bands from 4550 irreducible k-points. The sums over the Fermi surface are at 300 K, without spin–orbit coupling. The plasma frequency is Drude's, unscreened. All electrons are taken to have one mean free path λ, which isn't calculated. Correlations that make electrons heavier are left out."], "structure": {"cell": {"a": 7.349, "c": 3.644}, "sites": [["Lu", "4g", 0.1704, 0.6704, 0], ["Cu", "4h", 0.3783, 0.8783, 0.5], ["In", "2b", 0, 0, 0.5]], "relaxed_in": "r²SCAN", "starting_structure": "a calculated one from the Materials Project"}, "values": {"plasma_frequency_eV": 4.5, "rms_fermi_velocity_1e5_m_per_s": 4.72, "resistivity_times_mean_free_path_1e-16_ohm_m2": 12.4, "lowest_plasma_frequency_eV": 3.68, "highest_plasma_frequency_eV": 5.81, "resistivity_times_mean_free_path_along_best_axis_1e-16_ohm_m2": 7.83, "resistivity_times_mean_free_path_along_worst_axis_1e-16_ohm_m2": 17.6}, "ground_state": {"method": "r²SCAN", "program": "dft", "energy_above_hull_meV_per_atom": 0, "magnetic_order": "none"}, "notes_on_the_results": {"notes": ["The plasma frequency is 3.68 eV in the ab plane and 5.81 along c, with a root mean square of 4.50. On their own k-mesh, these sums have 0.68 states per eV and atom at the Fermi level.", "The resistivity times λ is 17.6 × 10⁻¹⁶ Ω m² in the ab plane and 7.83 along c, with a harmonic mean of 12.4."]}, "run_times": {"this_property": ["r²SCAN single point with band energies (10 atoms, 216 k-points, bands at 54 k-points): 29 s on 4 vCPUs (AMD EPYC).", "r²SCAN single point with band energies, 18 runs (10 atoms, 216 k-points): from 13 s (bands at 120 k-points) to 45 s (bands at 650 k-points) on 16 vCPUs (AMD EPYC), summing to 8.8 min.", "BoltzTraP2, band interpolation and Boltzmann transport, 5 runs (10 atoms): from 5 s (6 bands, 54 irreducible k-points) to 25 s (8 bands, 1,755 irreducible k-points) on 4 vCPUs (Intel Xeon), summing to 55 s.", "BoltzTraP2, band interpolation and Boltzmann transport (10 atoms, 8 bands, 4,550 irreducible k-points): 1.9 min on 32 vCPUs (AMD EPYC).", "Together these used 3.5 vCPU-hours."]}}